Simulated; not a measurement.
{"formula": "YPt2Si2", "space_group": "Fmmm", "property": "optical response and colour of a metal", "method": {"name": "r²SCAN", "program": "dft", "known_error": "In our tests on 21 metals, its reflectance near 633 nm missed the measured one by 4 percentage points in the median, but by 19 to 28 in copper, TiN and AuAl₂, and in an earlier test by 38 in VN."}, "notes": ["The spectrum is that of independent particles, without local fields or spin–orbit coupling. The free electrons' damping isn't calculated, but taken as 0.1 eV. The transitions between bands are smeared by 0.1 eV, and their lifetimes, which would smooth peaks and dips, are left out.", "A reflectance is a flat surface's at normal incidence, and the colour is that of its mirror reflection in daylight. They and ε are means over polarisations. The film is free-standing and has that mean ε, and the sunlight is AM1.5G. The sphere is far smaller than the wavelength, and a value for a range is a mean over photon energy.", "The lowest plasmon is taken as the first energy at which ε₁ rises through zero with an ε₂ under 2, or under 5 if that zero is sharp. The strongest peak of energy loss can lie far higher. Over 8 eV ε₁ often grazes zero, so the plasmon can be many eV wide, and another zero could have counted. Its energy hasn't been tested against measurement."], "caution": "The crystal's structure or ground state is in some doubt; see the notes after the results.", "values": {"unscreened_plasma_energy_of_free_electrons_eV": 5.11, "least_unscreened_plasma_energy_over_polarisations_eV": 3.83, "polarisation_of_plasmon_and_onset": "along c", "lowest_plasmon_eV": 16.78, "interband_onset_eV": null, "reflectance_percent": {"450 nm": 47, "550 nm": 51, "633 nm": 53, "650 nm": 54}, "permittivity_at_633_nm": {"ε1": -0.67, "ε2": 15}, "interband_ε2": {"0.5 eV": 42, "0.75 eV": 33, "1 eV": 29, "1.25 eV": 22, "1.5 eV": 19, "2 eV": 15, "3 eV": 9.7, "5 eV": 8.2}, "plasmonic_quality_−ε1/ε2_at_633_nm": 0.04, "colour_CIELAB": {"L*": 77, "a*": -1, "b*": 4, "C*": 4}, "sunlight_absorbed_by_an_opaque_piece_percent": 42, "daylight_through_a_10_nm_film_percent": 29, "width_of_hyperbolic_range_eV": 0.0, "absorption_of_a_small_sphere_in_water_um2_per_um3": {"400 to 700 nm": 20, "700 to 1350 nm": 5.6}, "mean_interband_ε2_from_800_to_2500_nm": 28}, "structure": {"cell": {"a": 5.589, "b": 6.264, "c": 9.796}, "sites": [["Y", "4a", 0, 0, 0], ["Pt", "8f", 0.25, 0.25, 0.25], ["Si", "8i", 0, 0, 0.3806]], "relaxed_in": "r²SCAN", "starting_structure": "a calculated one from the Alexandria database"}, "ground_state": {"method": "r²SCAN", "program": "dft", "energy_above_hull_meV_per_atom": 64, "magnetic_order": "none"}, "notes_on_the_results": {"notes": ["The free electrons' plasma energy is 5.11 eV (3.8 along a, 5.1 along b and 6.1 along c). The plasmon is given for light polarised along c, where the crystal conducts best. That polarisation's ε₁ first rises through zero at 3.01 eV, but with an ε₂ of 5.7 that is too damped to count as a plasmon. The lowest zero that is sharp, or has little loss, is the plasmon at 16.78 eV.", "For light polarised along c, the ε₂ of the transitions between bands is already over 1 at 0.3 eV, the lowest energy that is looked at, so no onset is given. A clear window, in which it stays under 1 just above the plasmon, is looked for only where the plasmon lies under 5 eV.", "At 633 nm, by axis, ε is 5.5 + 16i along a, −1.0 + 19i along b and −6.5 + 10i along c. Depending on the polarisation, it reflects 45% along a, 54% along b and 59% along c, a contrast of 14 points.", "The absorption of a small sphere of it in water has no strong, clear peak between 0.5 and 5 eV, but rises to 47 μm² per μm³ by 5 eV. The sphere's plasmon needs ε₁ near −3.5 and a small ε₂.", "From 0.81 eV to 4.50 eV, ε₁ is negative for one polarisation and positive for another, and that is the widest of several such stretches. But to count as hyperbolic it has to be larger in size than ε₂ in both, and no such range is 0.05 eV wide. Within that stretch it comes nearest at 1.12 eV, where ε is 10 + 19i along a, −21 + 38i along b and −28 + 25i along c.", "The remaining notes are on the crystal's structure and ground state.", "The crystal lies 64 meV per atom above another structure of this formula, one from the Materials Project in space group P4/nmm."]}, "run_times": {"this_property": ["r²SCAN single point with independent-particle optics (5 atoms, 720 k-points, 360-point k-mesh for the optics, 70 bands, k·p interpolation between the k-points): 56 s on 4 vCPUs (Intel Xeon)."]}}